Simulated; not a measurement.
{"formula": "SrSnO3", "space_group": "R-3", "property": "spin–orbit splittings at the band edges", "method": {"name": "r²SCAN with spin–orbit coupling", "program": "dft", "known_error": "In our tests on 11 semiconductors with no atom heavier than tellurium, r²SCAN's split-off energies were typically 5% under the measured ones (in Carrier and Wei, arXiv:cond-mat/0403409), while its gaps are usually too narrow, and its spin splittings have had only one test against measurement (Sakano et al., arXiv:1205.3005)."}, "notes": ["The bands, and so the gap, were made self-consistent with spin–orbit coupling, with no atom moved.", "The crystal has an inversion, which with time reversal keeps every level twofold, so no band's spins are split.", "Coordinates of k are in the reciprocal axes of the conventional cell.", "The remaining notes are on the crystal's structure and ground state.", "The gap in r²SCAN is typically 20 to 30% too narrow, by our tests."], "values": {"r²SCAN_gap_without_the_coupling_eV": 3.53, "r²SCAN_gap_with_the_coupling_eV": 3.54, "valence_top_at": "near k = (0.29, −0.25, 0.67)", "conduction_bottom_at": "Γ", "valence_spin_splitting_meV": 0, "valence_spin_splitting_coefficient_α_eV_Å": 0, "conduction_spin_splitting_meV": 0, "conduction_spin_splitting_coefficient_α_eV_Å": 0}, "measured": ["Measured on SrSnO3 (Pnma): band gap 3.9 eV (powder, 295 K, UV-Vis-NIR reflectance).", "Measured on SrSnO3 (perovskite, Pnma): optical gap 4.06 eV.", "Measured on SrSnO3 (Pnma): optical gap 3.88 eV (298 K, direct allowed transition, undoped, UV-visible absorption)."], "structure": {"cell": {"a": 5.609, "c": 16.193}, "sites": [["Sr", "6c", 0, 0, 0.1337], ["Sn", "6c", 0, 0, 0.3421], ["O", "18f", 0.0144, 0.402, 0.9272]], "relaxed_in": "r²SCAN", "starting_structure": "a calculated one from the Open Quantum Materials Database"}, "ground_state": {"method": "r²SCAN", "program": "dft", "energy_above_hull_meV_per_atom": 64, "magnetic_order": "none"}, "notes_on_the_results": {"notes": ["Without the coupling, neither edge is a threefold level that lies clear of the other bands, so no split-off energy is given.", "The remaining notes are on the crystal's structure and ground state.", "The crystal lies 64 meV per atom above another structure of this formula, a measured one (COD 9014162) in space group Pnma."]}, "run_times": {"this_property": ["r²SCAN+SOC single point with band energies (10 atoms, 4×4×4 k-mesh, with a search for the band edges over many further k-points): 9 s on 16 vCPUs (AMD EPYC)."]}}